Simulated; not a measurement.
{"formula": "ErHg3", "space_group": "P6_3/mmc", "property": "plasma frequency and Fermi velocity", "method": {"name": "r²SCAN", "program": "Our DFT code and BoltzTraP2 26.3.1", "known_error": "In our tests on 28 metals, its plasma frequencies missed the measured ones by 13% in the median and were mostly too high, most of all in the magnets Fe and FeSn, at 1.7 and 2.6 times the measured."}, "notes": ["BoltzTraP2 interpolated the bands from 240 irreducible k-points. The sums over the Fermi surface are at 300 K, without spin–orbit coupling. The plasma frequency is Drude's, unscreened. All electrons are taken to have one mean free path λ, which isn't calculated. Correlations that make electrons heavier are left out.", "The remaining notes are on the crystal's structure and ground state.", "Er is calculated as trivalent, with its 4f electrons held in the core, so their moment and levels are left out. Its PAW file is pslibrary's, regenerated with an added f projector that was set by agreement with VASP.", "The ground state's values with spin–orbit coupling are our DFT code's without it, plus the changes that VASP finds in r²SCAN, since our DFT code can't add it with our PAW files that hold 4f electrons in the core."], "caution": "The crystal's structure or ground state is in some doubt; see the notes after the results.", "values": {"plasma_frequency_eV": 5.43, "rms_fermi_velocity_1e5_m_per_s": 7.78, "resistivity_times_mean_free_path_1e-16_ohm_m2": 13.6, "lowest_plasma_frequency_eV": 5.17, "highest_plasma_frequency_eV": 5.55, "resistivity_times_mean_free_path_along_best_axis_1e-16_ohm_m2": 13.1, "resistivity_times_mean_free_path_along_worst_axis_1e-16_ohm_m2": 14.6}, "structure": {"cell": {"a": 6.55, "c": 4.917}, "sites": [["Er", "2c", "1/3", "2/3", 0.25], ["Hg", "6h", 0.8331, 0.6662, 0.25]], "relaxed_in": "r²SCAN", "starting_structure": "a calculated one from the Materials Project"}, "ground_state": {"method": "r²SCAN", "program": "our DFT code", "energy_above_hull_meV_per_atom": 0, "magnetic_order_without_4f_moments": "none"}, "notes_on_the_results": {"notes": ["The plasma frequency is 5.55 eV in the ab plane and 5.17 along c, with a root mean square of 5.43. On their own k-mesh, these sums have 0.43 states per eV and atom at the Fermi level.", "The resistivity times λ is 13.1 × 10⁻¹⁶ Ω m² in the ab plane and 14.6 along c, with a harmonic mean of 13.6.", "The remaining notes are on the crystal's structure and ground state.", "Learned potentials relaxed some other structures of this formula and put them higher, and DFT didn't calculate them, so one may still be lower."]}, "run_times": {"this_property": ["Our DFT code, r²SCAN single point with band energies, 2 runs (8 atoms, 288 k-points): 27 s (bands at 48 k-points) and 40 s (bands at 112 k-points) on 4 vCPUs (AMD EPYC).", "Our DFT code, r²SCAN single point with band energies, 3 runs (8 atoms, 288 k-points): from 11 s (bands at 240 k-points) to 24 s (bands at 320 k-points) on 16 vCPUs (AMD EPYC), summing to 59 s.", "BoltzTraP2, band interpolation and Boltzmann transport, 3 runs (8 atoms): from 9 s (6 bands, 48 irreducible k-points) to 10 s (6 bands, 112 irreducible k-points) on 4 vCPUs (AMD EPYC), summing to 28 s.", "Together these used 22 vCPU-minutes."]}}